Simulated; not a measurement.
{"formula": "Li3IrH6", "space_group": "Pnma", "property": "Seebeck coefficient against doping and temperature", "of": {"carriers": "holes"}, "method": {"name": "Boltzmann equation at a constant relaxation time, on HSE06's bands with spin–orbit coupling", "program": "The DFT code and BoltzTraP2 26.3.1", "known_error": "In our only tests with gaps over 1 eV in r²SCAN, on three oxides and TiCoSb, whose gaps reach 2.2 eV, it fell short of all 14 measured coefficients, typically by a third. Our tests had bands that were fitted to HSE06's levels at fewer k-points. Our checks add no k-points between the lines that a note describes, so a value can occasionally be off by several times what they show, above all where many bands cross near an edge, as in a supercell."}, "notes": ["Each mass is that of one parabolic band with as many holes and the same conductivity or Seebeck coefficient.", "The values without an axis are for grains of all orientations side by side.", "While one sign of carrier conducts, the coefficient depends on how the relaxation time changes with energy, and not on its length. The second set of values has scattering in proportion to the density of states, which in doped crystals missed measurements by more, nearly always falling short, and sometimes had the wrong sign.", "Doping only moves the Fermi level in the static crystal's bands, which is crude at 10²¹ per cm³. Phonon drag and polarons are left out, and whether the crystal can be so doped or so heated isn't calculated.", "The remaining notes are on the crystal's structure and ground state.", "The gap in r²SCAN is typically 20 to 30% too narrow, by our tests.", "With spin–orbit coupling a gap in r²SCAN is usually too narrow, so it needn't be nearer the real one than the gap without."], "caution": "Some of these results are doubtful; see the notes after them.", "structure": {"cell": {"a": 8.464, "b": 4.742, "c": 8.501}, "sites": [["Li", "4c", 0.0401, 0.25, 0.1323], ["Li", "4c", 0.2292, 0.25, 0.7435], ["Li", "4c", 0.3977, 0.25, 0.0227], ["Ir", "4c", 0.2245, 0.25, 0.3971], ["H", "4c", 0.115, 0.25, 0.5585], ["H", "4c", 0.3294, 0.25, 0.2346], ["H", "8d", 0.1037, 0.0071, 0.3241], ["H", "8d", 0.1559, 0.5033, 0.9688]], "relaxed_in": "r²SCAN", "starting_structure": "a calculated one from the Materials Project"}, "values": {"net_doping_per_cm3": [1e+18, 1e+19, 1e+20, 1e+21], "seebeck_coefficient_microvolt_per_K": {"300 K": [600, 403, 220, 93], "600 K": [751, 553, 357, 174], "900 K": [815, 616, 419, 226]}, "seebeck_coefficient_with_scattering_by_density_of_states_microvolt_per_K": {"300 K": [526, 329, 142, -12], "600 K": [670, 472, 274, 83], "900 K": [733, 535, 337, 140]}, "seebeck_coefficient_by_axis_microvolt_per_K": {"a": {"300 K": [612, 415, 233, 104], "600 K": [753, 554, 358, 170], "900 K": [806, 608, 410, 215]}, "b": {"300 K": [592, 396, 212, 80], "600 K": [740, 541, 345, 161], "900 K": [804, 605, 408, 215]}, "c": {"300 K": [616, 420, 242, 138], "600 K": [802, 603, 408, 229], "900 K": [866, 668, 470, 278]}}, "conductivity_over_relaxation_time_1e18_per_ohm_m_s": {"300 K": [0.0093, 0.092, 0.78, 3.6], "600 K": [0.0025, 0.025, 0.24, 1.8], "900 K": [0.0014, 0.014, 0.14, 1.2]}, "conductivity_over_relaxation_time_by_axis_1e18_per_ohm_m_s": {"a": {"300 K": [0.0074, 0.073, 0.64, 3.2], "600 K": [0.0021, 0.021, 0.2, 1.6], "900 K": [0.0012, 0.012, 0.12, 1.0]}, "b": {"300 K": [0.018, 0.18, 1.5, 6.3], "600 K": [0.0044, 0.044, 0.42, 3.1], "900 K": [0.0023, 0.023, 0.23, 2.0]}, "c": {"300 K": [0.0027, 0.026, 0.23, 1.2], "600 K": [0.00094, 0.0094, 0.092, 0.78], "900 K": [0.00068, 0.0068, 0.068, 0.64]}}, "fermi_level_below_the_valence_band_top_eV": {"300 K": [-0.12, -0.06, 0.0, 0.07], "600 K": [-0.35, -0.23, -0.11, 0.01], "900 K": [-0.6, -0.42, -0.24, -0.05]}, "conductivity_mass_in_electron_masses": {"300 K": [3.0, 3.1, 3.6, 7.9], "600 K": [11, 11, 12, 15], "900 K": [20, 20, 20, 23]}, "seebeck_mass_in_electron_masses": {"300 K": [2.3, 2.3, 2.5, 3.3], "600 K": [3.7, 3.7, 3.7, 3.8], "900 K": [4.0, 4.0, 4.0, 4.0]}, "highest_power_factor_over_relaxation_time_1e10_W_per_m_K2_s": {"300 K": 4.1, "600 K": 5.6, "900 K": 6.2}, "doping_at_that_power_factor_per_cm3": {"300 K": 2e+20, "600 K": 8e+20, "900 K": 1e+21}, "seebeck_coefficient_at_that_power_factor_microvolt_per_K": {"300 K": 168, "600 K": 188, "900 K": 226}, "gap_of_these_bands_eV": 4.09}, "ground_state": {"method": "r²SCAN", "program": "dft", "energy_above_hull_meV_per_atom": 0, "magnetic_order": "none"}, "notes_on_the_results": {"notes": ["HSE06's levels were calculated at every k-point. A rough fit to them, from r²SCAN's bands, served only to choose the first of those k-points.", "The bands have a gap of 4.09 eV, against a gap of 3.32 eV in r²SCAN with spin–orbit coupling.", "Within 0.3 eV of their top, the valence bands have maxima at Γ (one valley), at the zone-boundary point k = (0, 0, 0.5) (one valley, 0.10 eV lower), at a point near k = (0.5, 0.25, 0.5) (2 valleys, 0.12 eV lower), at the zone-boundary point k = (0.5, 0.5, 0) (one valley, shared by 2 bands, 0.23 eV lower) and further off at other points. Here k is in the reciprocal axes of the conventional cell. Valleys with a barrier of under 15 meV between them count as one. Where two bands cross, the interpolation can make the crossing look like a valley.", "The sums count the calculated bands' states within 1.2 eV of the band edges, with BoltzTraP2's limit on the Fermi function's argument (fd._FD_XMAX) set to 60. For the second set, our script finds the mean squared velocity at each energy in bins of 0.005 meV, on up to eight randomly shifted k-meshes.", "BoltzTraP2 interpolated the bands from 483 k-points that symmetry leaves distinct, and misses further points near the edges by about 2 meV. The crystal's lattice planes lie up to 8.5 Å apart, so each k-point near a band edge was put on a line of 16 across the zone, at right angles to those planes. As a check, the sums were repeated with lines of half as many, and with a Fourier series that is smoother from one line to the next, each time with other random shifts. That changes the given tables of Seebeck coefficients and conductivities by 4% or less, with a coefficient's size taken as at least 86 μV/K and at most 500.", "The highest power factor is sought among the dopings of 10¹⁷ to 10²¹ per cm³ that give the coefficient the carriers' own sign, and leave the Fermi level within 0.5 eV of the gap. At 900 K it is still rising at one of those limits."]}, "run_times": {"this_property": ["r²SCAN+SOC single point with band energies, 6 runs (40 atoms, 24 k-points): from 13 s (bands at 8 k-points) to 52 s (bands at 83 k-points) on 16 vCPUs (AMD EPYC), summing to 2.7 min.", "Gaussian-process model of a hybrid's correction to the bands, 4 runs: 1 to 2 s each on 4 vCPUs (Intel Xeon), summing to 6 s.", "HSE06+SOC single point with band energies, 3 runs (40 atoms, 12 k-points, light settings): from 2.2 min (bands at 12 k-points) to 2.8 min (bands at 18 k-points) on 16 vCPUs (AMD EPYC), summing to 7.7 min.", "HSE06+SOC single point with band energies, 6 runs (40 atoms, 12 k-points, light settings): from 3.0 min (bands at 6 k-points) to 49 min (bands at 97 k-points) on 16 vCPUs (Intel Xeon), summing to 2.2 h.", "BoltzTraP2, band interpolation and Boltzmann transport, 3 runs (40 atoms, 20 bands): from 27 s to 47 s (both of those: 483 irreducible k-points) on 4 vCPUs (AMD EPYC), summing to 1.8 min.", "BoltzTraP2, band interpolation and search for valleys (40 atoms, 20 bands, 192 irreducible k-points): 9 s on 4 vCPUs (AMD EPYC).", "Together these used 38 vCPU-hours."]}}